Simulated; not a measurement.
{"formula": "Ag3AuSe2", "space_group": "I4_132", "property": "effective masses", "method": {"name": "r²SCAN without spin–orbit coupling or phonons, as the bare bands' conductivity masses, averaged over each edge's carriers at 300 K", "program": "The DFT code and BoltzTraP2 26.3.1"}, "notes": ["The distance to the next band is the least at one k-point, among the states within 0.1 eV of the edge.", "Spin–orbit coupling on its heavy atoms can change the masses markedly.", "Spin–orbit coupling splits a degenerate valence top, and in our tests on nine cubic crystals made the holes' density-of-states mass 1.8 times lighter.", "The remaining notes are on the crystal's structure and ground state.", "r²SCAN puts Cu's and Ag's filled d levels too high, so such a compound's gap is typically 0.6 to 1.1 eV too narrow, and can close."], "caution": "Some of these results are doubtful; see the notes after them.", "values": {"electron_mass_mₑ": 0.21, "electron_density_of_states_mass_mₑ": 0.19, "effective_density_of_conduction_states_at_300_K_per_cm3": 2e+18, "conduction_bottom_at": "Γ", "distance_to_the_next_conduction_band_eV": 0.41, "hole_mass_mₑ": 0.97, "hole_density_of_states_mass_mₑ": 2.8, "effective_density_of_valence_states_at_300_K_per_cm3": 1.2e+20, "valence_top_at": "Γ", "distance_to_the_next_valence_band_eV": 0.0}, "structure": {"cell": {"a": 10.036}, "sites": [["Ag", "24f", 0.3708, 0, 0.25], ["Au", "8a", 0.125, 0.125, 0.125], ["Se", "16e", 0.2675, 0.2675, 0.2675]], "relaxed_in": "r²SCAN", "starting_structure": "a measured one from the Crystallography Open Database"}, "ground_state": {"method": "r²SCAN", "program": "dft", "energy_above_hull_meV_per_atom": 0, "magnetic_order": "none"}, "notes_on_the_results": {"notes": ["Two bands meet at the valence top.", "The gap of these bands, 0.43 eV, is well under HSE06's with spin–orbit coupling, 0.91, so a light band's mass is probably too light.", "The remaining notes are on the crystal's structure and ground state.", "The ground state's band edges weren't searched for again with spin–orbit coupling, so its gap with that may be too wide."], "on_the_method": {"known_error": "These bands' gap is far from HSE06's, which our tests don't cover, and a light band's mass can then be off by a factor of two or more."}}, "run_times": {"this_property": ["r²SCAN single point with band energies, 2 runs (24 atoms, 4×4×4 k-mesh): 40 s (bands at 10 k-points) and 41 s (bands at 1 k-point) on 4 vCPUs (AMD EPYC).", "r²SCAN single point with band energies, 5 runs (24 atoms, 4×4×4 k-mesh): from 45 s (bands at 113 k-points) to 6.2 min (bands at 320 k-points) on 16 vCPUs (AMD EPYC), summing to 12 min.", "BoltzTraP2, band interpolation and Boltzmann transport (24 atoms, 8 bands, 340 irreducible k-points): 7 s on 4 vCPUs (AMD EPYC).", "Together these used 3.2 vCPU-hours."]}}